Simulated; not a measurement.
{"formula": "VRu", "space_group": "Pm-3m", "property": "vacancy", "of": {"defect": "Ru vacancy", "charge": 0}, "method": {"name": "r²SCAN supercell, relaxed in a fixed cell", "program": "dft", "known_error": "In 25 pure metals the vacancy's energy was 0.3 eV from the measured one on average and up to 1.1 eV off; no alloy or metallic compound was checked, and of magnetic compounds only two oxides, whose O vacancies were 0.3 and 0.9 eV too high."}, "notes": ["It is in a ferromagnetic supercell of 64 atoms that repeats every 10.4 Å.", "In the compound the chemical potential of Ru is at most its element's, and wherever it is lower, the vacancy costs less by as much.", "The remaining notes are on the crystal's structure and ground state.", "A real form can lie above another if it is made at high pressure or temperature. DFT can also misrank two forms, as r²SCAN puts rutile above anatase, and hcp Co above bcc.", "r²SCAN can give a metal moments that are too large, or that the real one lacks, and can choose the wrong order."], "caution": "Some of these results are doubtful; see the notes after them.", "structure": {"cell": {"a": 2.997}, "sites": [["V", "1a", 0, 0, 0], ["Ru", "1b", 0.5, 0.5, 0.5]], "relaxed_in": "r²SCAN", "starting_structure": "a calculated one from the Materials Project"}, "values": {"formation_energy_with_its_atom_put_in_its_element_eV": 1.78, "the_same_with_no_atom_moved_eV": 2.3, "element_as": "hcp Ru (space group P6_3/mmc)", "change_of_net_moment_muB": -1.2}, "ground_state": {"method": "r²SCAN", "program": "dft", "energy_above_hull_meV_per_atom": 16, "magnetic_order": "ferromagnetic"}, "notes_on_the_results": {"notes": ["Relaxing moves the nearest atoms: 8 V by 0.15 Å inwards on average; 6 Ru by 0.05 Å outwards on average.", "A learned potential (PET-OMat) finds the crystal itself ready to distort, which may be its own error, so DFT started from the undistorted crystal. Other minima weren't looked for, and one may be lower.", "The remaining notes are on the crystal's structure and ground state.", "Another structure of this formula, one from OQMD in space group Pmma, lies 6 meV per atom below the crystal."]}, "run_times": {"this_property": ["The learned potential PET-OMat, relaxations of a supercell with a vacancy (63 atoms, 1 defect position): 22 s on 16 vCPUs (Intel Xeon).", "r²SCAN relaxation in a fixed cell, 2 runs (3×3×3 k-mesh, spin-polarised): 41 s (64 atoms, 4 steps) and 80 s (63 atoms, 7 steps) on 16 vCPUs (AMD EPYC).", "r²SCAN single point, 2 runs (2 atoms, spin-polarised): 5 s (864 k-points) and 9 s (6,912 k-points) on 4 vCPUs (AMD EPYC).", "r²SCAN single point, 3 runs (63 atoms, spin-polarised): from 28 s (3×3×3 k-mesh) to 1.9 min (6×6×6 k-mesh) on 16 vCPUs (AMD EPYC), summing to 2.9 min.", "Together these used 86 vCPU-minutes.", "Its runs, timed or not, include those on the perfect crystal, but not any shared ones behind its element's energy."]}}